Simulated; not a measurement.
{"formula": "Co2Ta9S6", "space_group": "P-62m", "property": "phonon spectrum", "method": {"name": "harmonic phonons by finite displacements in r²SCAN", "program": "Our DFT code for the forces and phonopy 4.13 for the interpolation, with our own scripts for the force constants and sums", "known_error": "In our tests of r²SCAN, 11 of 136 crystals with a measured structure had an imaginary mode, and in 7 crystals whose lowest mode was at 20i to 73i cm⁻¹, VASP's lay within 9 cm⁻¹ of it."}, "notes": ["The force constants are from frozen waves at 8 distinct wavevectors, on a superlattice that is at least 13 Å across.", "The k-mesh stands for a supercell 40 Å across, and not the 48 or more that we aim at in a metal, to keep within our limits on one calculation's memory and time. The softest waves were calculated again with more k-points.", "Its magnetic state has less symmetry than its space group, as has any distortion that comes with it, which can split modes, and where it makes two kinds of one named point, the softer is listed.", "The electrons are smeared by 0.15 eV, which weakens any anomaly that comes from the Fermi surface.", "The zone's boundary is listed only where a wave doubles the cell.", "The k-points can move a metal's low modes far: in our tests a denser mesh raised one by half in one metal, and made a large imaginary one real in another.", "The spectrum is that of this magnetic state, and weak moments that the real metal lacks could hide an instability.", "The dispersion's lines are in the reciprocal axes of the conventional cell, and run from Γ up to the wave that doubles the primitive cell. A point with * is interpolated, which is least sure for the lowest branches, and can make a real mode imaginary. The moments make some equivalent directions unlike. Each line is only one of those, and its indices don't say which.", "A negative frequency is an imaginary one.", "The values leave out spin–orbit coupling.", "The remaining notes are on the crystal's structure and ground state.", "A measured crystal that otherwise matches it is reported with a distortion to a lower symmetry, which the calculated one lacks.", "r²SCAN can give a metal moments that are too large, or that the real one lacks, and can choose the wrong order."], "caution": "Some of these results are doubtful; see the notes after them.", "values": {"has_imaginary_modes": true, "most_imaginary_frequency_cm-1": -12, "most_imaginary_at": "A", "highest_frequency_cm-1": 430, "optical_frequencies_at_gamma_cm-1": [81, 84, 85, 88, 90, 90, 93, 94, 96, 98, 100, 118, 118, 123, 125, 127, 128, 131, 134, 134, 150, 152, 153, 172, 215, 227, 229, 234, 235, 241, 261, 262, 267, 276, 277, 279, 286, 287, 288, 322, 324, 324, 330, 336, 336, 423, 427, 430], "frequencies_at_zone_boundary_cm-1": {"A": [-12, 77, 103, 105, 105, 106, 111, 118, 122, 123, 123, 124, 129, 129, 130, 134, 136, 136, 136, 137, 139, 147, 147, 152, 153, 154, 156, 227, 227, 235, 239, 240, 255, 273, 283, 284, 292, 294, 294, 298, 299, 306, 320, 324, 325, 339, 340, 346, 418, 422, 423], "M": [33, 42, 56, 60, 74, 74, 77, 77, 93, 101, 104, 106, 109, 113, 113, 115, 116, 121, 122, 124, 130, 133, 138, 149, 155, 161, 166, 220, 225, 225, 230, 240, 244, 260, 264, 269, 275, 278, 281, 284, 287, 288, 320, 323, 330, 332, 335, 336, 424, 428, 428], "L": [44, 68, 102, 107, 108, 110, 111, 112, 119, 120, 122, 123, 123, 128, 130, 135, 136, 137, 138, 139, 142, 143, 149, 151, 153, 155, 158, 226, 230, 233, 236, 245, 252, 277, 280, 283, 291, 293, 294, 299, 301, 305, 321, 324, 325, 340, 341, 343, 418, 422, 423]}, "dispersion_cm-1": {"(ζ, 0, 0)": {"ζ = 0": [0, 0, 0, 81, 84, 85, 88, 90, 90, 93, 94, 96, 98, 100, 118, 118, 123, 125, 127, 128, 131, 134, 134, 150, 152, 153, 172, 215, 227, 229, 234, 235, 241, 261, 262, 267, 276, 277, 279, 286, 287, 289, 322, 324, 324, 330, 336, 336, 423, 427, 430], "ζ = 1/4*": [20, 25, 40, 71, 73, 80, 80, 89, 93, 96, 100, 101, 103, 109, 116, 118, 118, 122, 123, 128, 130, 134, 136, 149, 154, 157, 170, 217, 226, 227, 232, 238, 243, 261, 263, 269, 276, 278, 278, 285, 287, 288, 320, 323, 327, 332, 336, 336, 423, 427, 429], "ζ = 1/2": [33, 42, 56, 60, 74, 74, 77, 77, 93, 101, 104, 106, 109, 113, 113, 115, 116, 121, 122, 124, 130, 133, 138, 149, 155, 161, 166, 220, 225, 225, 230, 240, 244, 260, 264, 269, 275, 278, 281, 284, 287, 288, 320, 323, 330, 332, 335, 336, 424, 428, 428]}, "(ζ, ζ, 0)": {"ζ = 0": [0, 0, 0, 81, 84, 85, 88, 90, 90, 93, 94, 96, 98, 100, 118, 118, 123, 125, 127, 128, 131, 134, 134, 150, 152, 153, 172, 215, 227, 229, 234, 235, 241, 261, 262, 267, 276, 277, 279, 286, 287, 289, 322, 324, 324, 330, 336, 336, 423, 427, 430], "ζ = 1/3*": [47, 50, 51, 56, 57, 71, 82, 91, 92, 100, 101, 104, 111, 111, 112, 113, 118, 119, 125, 126, 128, 129, 144, 147, 155, 164, 164, 221, 224, 227, 229, 238, 246, 260, 266, 267, 274, 281, 281, 284, 285, 288, 321, 322, 331, 333, 335, 336, 424, 428, 429], "ζ = 1/2": [33, 42, 56, 60, 74, 74, 77, 77, 93, 101, 104, 106, 109, 113, 113, 115, 116, 121, 122, 124, 130, 133, 138, 149, 155, 161, 166, 220, 225, 225, 230, 240, 244, 260, 264, 269, 275, 278, 281, 284, 287, 288, 320, 323, 330, 332, 335, 336, 424, 428, 428]}, "(0, 0, ζ)": {"ζ = 0": [0, 0, 0, 81, 84, 85, 88, 90, 90, 93, 94, 96, 98, 100, 118, 118, 123, 125, 127, 128, 131, 134, 134, 150, 152, 153, 172, 215, 227, 229, 234, 235, 241, 261, 262, 267, 276, 277, 279, 286, 287, 289, 322, 324, 324, 330, 336, 336, 423, 427, 430], "ζ = 1/4*": [64, 65, 69, 88, 96, 97, 100, 101, 102, 105, 113, 113, 116, 118, 119, 122, 126, 128, 131, 136, 137, 138, 139, 153, 153, 154, 155, 230, 232, 234, 237, 240, 245, 274, 276, 277, 282, 282, 294, 303, 312, 313, 314, 315, 318, 325, 327, 328, 421, 424, 425], "ζ = 1/2": [-12, 77, 103, 105, 105, 106, 111, 118, 122, 123, 123, 124, 129, 129, 130, 134, 136, 136, 136, 137, 139, 147, 147, 152, 153, 154, 156, 227, 227, 235, 239, 240, 255, 273, 283, 284, 292, 294, 294, 298, 299, 306, 320, 324, 325, 339, 340, 346, 418, 422, 423]}}, "density_of_states": {"bin_width_cm-1": 25, "percent_of_modes": [0, 1, 4, 7, 18, 16, 6, 0, 1, 10, 4, 11, 8, 7, 0, 0, 4, 2], "percent_imaginary": "<0.1"}, "mean_frequency_cm-1": null, "zero_point_energy_meV_per_atom": null, "vibrational_entropy_J_per_K_mol_atoms": null, "isochoric_heat_capacity_J_per_K_mol_atoms": null}, "structure": {"cell": {"a": 10.224, "c": 3.346}, "sites": [["Co", "2c", "1/3", "2/3", 0], ["Ta", "3f", 0.4556, 0, 0], ["Ta", "6k", 0.2002, 0.737, 0.5], ["S", "3f", 0.7037, 0, 0], ["S", "3g", 0.2728, 0, 0.5]], "relaxed_in": "r²SCAN", "starting_structure": "a calculated one from the Materials Project"}, "ground_state": {"method": "r²SCAN", "program": "our DFT code", "energy_above_hull_meV_per_atom": 0, "magnetic_order": "antiferromagnetic"}, "notes_on_the_results": {"notes": ["There are imaginary modes at 1 of the 8 wavevectors that were calculated. The lowest calculated mode is 12i cm⁻¹ at A. It has 68% of its kinetic energy on Ta and 28% on Co. Co moves furthest. So in r²SCAN the crystal would distort at 0 K, but that functional can invent such a mode in a magnetic metal. In our test it gave a stable ferromagnet (hcp Co) a mode of about 250i cm⁻¹ in two codes, where PBEsol has a real one at 266 cm⁻¹.", "The sums over the modes don't count as values, since they need every mode to be real. With every imaginary mode taken as a real one of the same size, the sums over the zone give a mean frequency of 203 cm⁻¹, a zero-point energy of 37.7 meV per atom, and at 298 K an entropy of 30.2 and a heat capacity of 22.7 J/(K·mol of atoms). The lowest gap in the spectrum runs from 172 to 215 cm⁻¹.", "The forces are those of its calculated antiferromagnetic order at 0 K.", "The remaining notes are on the crystal's structure and ground state.", "In its magnetic order, a distortion shifts atoms by up to 0.01 Å, which is averaged out in the structure that is given."]}, "run_times": {"this_property": ["Our DFT code, r²SCAN single point, 209 runs (spin-polarised): from 1.9 min (34 atoms, 96 k-points) to 16 min (68 atoms, 96 k-points) on 16 vCPUs, summing to 21 h.", "Our DFT code, r²SCAN single point, 3 runs (68 atoms, 96 k-points, spin-polarised): 6.4 to 7.2 min each on 32 vCPUs (AMD EPYC), summing to 20 min.", "phonopy, phonon spectrum and thermal properties from given force constants (17 atoms): 2 s on 4 vCPUs (AMD EPYC).", "phonopy, phonon density of states from given force constants (17 atoms): 1 s on 4 vCPUs (AMD EPYC).", "phonopy, phonon dispersion from given force constants (17 atoms): 1 s on 4 vCPUs (AMD EPYC).", "Together these used 345 vCPU-hours."]}}